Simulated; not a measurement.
{"series": "Crystals of M2(C6H14NO)2(tBu)4 (C6H14NO is CC(C)(C)NCC[O-]; tBu is C[C-](C)C)", "what_changes": "the metal M, or the crystal's form", "about": "These values are gathered from the members' own records, and the series may have further members that aren't given here. A pair of members is compared in the methods that have both. The methods disagree on it if two put it in opposite orders, each by more than any stated margin, and it's otherwise too close to tell if one is within that margin. Signs are counted likewise. A percentage is null where the mean size is within the margin. Agreement between methods doesn't show that they're right.", "quantities": [{"quantity": "the static energy of sublimation, in kJ/mol", "methods_and_checks": ["Plane-wave PAW DFT in VASP 6.6.1, at 520 eV, without spin–orbit coupling. rev-vdW-DF2 relaxed the crystal, with its cell and in its starting symmetry unless a mode at Γ proved clearly unstable, and the free molecule. r²SCAN-D4, r²SCAN+rVV10 and, in all but the dearest crystals, PBE0-D4 are single points on those structures. The compound is taken to stay this crystal and to evaporate whole: melting, other crystal forms, the loss of a ligand and decomposition weren't calculated, so a value doesn't show that it can be sublimed. In a check against measurements, rev-vdW-DF2 met our marks for enthalpies and temperatures, but missed our mark for changes between like compounds. They're mostly halides, carbonyls, cyclopentadienyls and β-diketonates, with no amide or alkoxide. Some vibrations, single points and gases' shapes were redone after its first scores. On 69 measured crystals the enthalpy's mean error was 13% in rev-vdW-DF2, 13% in r²SCAN-D4, 19% in r²SCAN+rVV10 and 11% in PBE0-D4, with biases of +8%, +3%, +17% and +3%. Part of that is the measurements', as two of one compound differ by 13% on average, in the 39 that have several. In rev-vdW-DF2 the change between 92 like pairs was off by 14 kJ/mol (81% of its mean size), with the right sign in 40 of the 53 changes of 10 kJ/mol or more. On 29, the kelvins at which a measured pressure is reached were off by 8%, 12%, 8% and 12%, in that order of methods, and the pressures by a mean 1.0, 1.6, 1.0 and 1.7 powers of ten. For the 16 metal-organics, hypothetical packings included, log10 of the calculated pressure over the measured one averaged +1.2, +1.9, +0.1 and +2.4, and 9 M(acac)3's entropies of sublimation were 12 to 20% too high, which r²SCAN+rVV10's high enthalpies offset. Hypothetical packings were off by 24% in 25 enthalpies and 15% in 6 temperatures, in rev-vdW-DF2. The worst temperature, ZrBr4's, was off by -44%."], "members": [{"member": "Al2(C6H14NO)2(tBu)4 in P2_1/c, hypothetical, packed as its analogue in COD 7004760", "rev-vdW-DF2": 166.3, "r²SCAN-D4": 143.1, "r²SCAN+rVV10": 170.0, "PBE0-D4": 130.3}, {"member": "Ga2(C6H14NO)2(tBu)4 in P2_1/c, COD 7004760", "rev-vdW-DF2": 163.2, "r²SCAN-D4": 143.1, "r²SCAN+rVV10": 167.8, "PBE0-D4": 132.1}], "agreement": {"margin": 2.0, "all methods": {"on_each_member's_sign": {"agree": 2, "disagree": 0}, "on_each_pair's_order": {"agree": 0, "disagree": 0, "too_close_to_tell": 1}}, "r²SCAN-D4 against rev-vdW-DF2": {"on_each_member's_sign": {"agree": 2, "disagree": 0}, "on_each_pair's_order": {"agree": 0, "disagree": 0, "too_close_to_tell": 1}, "mean_difference": -21.7, "mean_absolute_difference_as_percent_of_the_mean_size": 13.1, "mean_absolute_difference_in_changes_between_members_as_percent_of_their_mean_size": 100.0}, "r²SCAN+rVV10 against rev-vdW-DF2": {"on_each_member's_sign": {"agree": 2, "disagree": 0}, "on_each_pair's_order": {"agree": 1, "disagree": 0}, "mean_difference": 4.15, "mean_absolute_difference_as_percent_of_the_mean_size": 2.5, "mean_absolute_difference_in_changes_between_members_as_percent_of_their_mean_size": 29.0}, "PBE0-D4 against rev-vdW-DF2": {"on_each_member's_sign": {"agree": 2, "disagree": 0}, "on_each_pair's_order": {"agree": 0, "disagree": 0, "too_close_to_tell": 1}, "mean_difference": -33.5, "mean_absolute_difference_as_percent_of_the_mean_size": 20.4, "mean_absolute_difference_in_changes_between_members_as_percent_of_their_mean_size": 158.1}}}]}